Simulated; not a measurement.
{"formula": "BaSrZn2O2Te2", "space_group": "P3m1", "property": "orbital make-up of the electronic states", "method": {"name": "r²SCAN, with Löwdin's projections of the states", "program": "our DFT code", "known_error": "In our tests on 61 crystals, our DFT code and VASP agreed within 0.05 eV on a centre and 1 point on a share nine times in ten, but another choice of orbitals often changes a share by 10 to 60% of itself, and typically moves a centre by 0.1 eV, or by 0.3 for an early metal's d and 0.7 for a metal's p."}, "notes": ["Our DFT code projects the states on free atoms' orbitals, made orthogonal by Löwdin's method, and our own script averages over energy, so counts and shares are approximate.", "A shell's centre is the mean energy of the middle 80% of its filled states, over all its element's atoms, and its marks are the means around their 10% and 90% points. Its count includes its share of the bonds, so a formally empty shell has one too.", "What a shell has below the lowest energy that is counted, as in the 2s bands of N, O and F, is left out, so its count can be short.", "In our tests against measurement (in arXiv:1505.05245 and arXiv:2007.11150), r²SCAN put the d states of Zn and Cd 1.6 to 3.2 eV too high.", "Energies are from the valence-band top, and states are counted down to −12 eV, or −17 for Ba 5p, Zn 3d and Te 5s. A shell may have gaps between its marks, so its centre is a mean and needn't be a level. Weight in a distant band can pull a mark far out, and the centre too.", "The shares of the highest filled and the lowest empty state are means over any states that are degenerate with them. Those within 0.3 eV can differ, since a flatter band nearby can outweigh that state.", "The empty d shells of Ba and Sr are projected on for the shares, and not for the counts.", "The d shells of Ba and Sr are wide enough to take in part of the neighbours' states, so their weight in the filled states can be too high.", "These states are calculated without spin–orbit coupling, which would split Ba 5p and Te 5p.", "The remaining notes are on the crystal's structure and ground state.", "The gap in r²SCAN is typically 20 to 30% too narrow, by our tests.", "With spin–orbit coupling a gap in r²SCAN is usually too narrow, so it needn't be nearer the real one than the gap without."], "caution": "Some of these results are doubtful; see the notes after them.", "structure": {"cell": {"a": 4.253, "c": 12.599}, "sites": [["Ba", "1a", 0, 0, 0], ["Sr", "1b", "1/3", "2/3", 0.5003], ["Zn", "1c", "2/3", "1/3", 0.3066], ["Zn", "1c", "2/3", "1/3", 0.7916], ["O", "1c", "2/3", "1/3", 0.4566], ["O", "1c", "2/3", "1/3", 0.942], ["Te", "1a", 0, 0, 0.7074], ["Te", "1b", "1/3", "2/3", 0.222]], "relaxed_in": "r²SCAN", "starting_structure": "a calculated one from the Open Quantum Materials Database"}, "values": {"filled_shells": {"Ba 5p": {"electrons_per_atom": 5.9, "centre_eV": -11.92, "lower_mark_eV": -12.3, "upper_mark_eV": -11.0}, "Zn 3d": {"electrons_per_atom": 10.0, "centre_eV": -6.38, "lower_mark_eV": -6.5, "upper_mark_eV": -5.9}, "O 2p": {"electrons_per_atom": 5.4, "centre_eV": -2.15, "lower_mark_eV": -4.2, "upper_mark_eV": -1.1}, "Te 5s": {"electrons_per_atom": 1.9, "centre_eV": -10.73, "lower_mark_eV": -11.3, "upper_mark_eV": -8.4}, "Te 5p": {"electrons_per_atom": 5.2, "centre_eV": -2.05, "lower_mark_eV": -4.5, "upper_mark_eV": -0.7}}, "shares_within_0.3_eV_of_the_valence_band_top_percent": {"Te 5p": 87, "O 2p": 4, "Zn 3d": 4, "Sr 4d": 1, "Ba 5d": 1, "the rest": 3}, "shares_within_0.3_eV_of_the_conduction_band_bottom_percent": {"Te 5s": 19, "Te 5p": 7, "Ba 5d": 3, "O 2p": 2, "the rest": 69}, "shares_of_the_highest_filled_state_percent": {"Te 5p": 87, "O 2p": 5, "Zn 3d": 4, "Sr 4d": 1, "Ba 5d": 1, "the rest": 2}, "shares_of_the_lowest_empty_state_percent": {"Te 5s": 21, "Te 5p": 3, "Ba 5d": 2, "O 2p": 1, "the rest": 72}}, "ground_state": {"method": "r²SCAN", "program": "our DFT code", "energy_above_hull_meV_per_atom": 29, "magnetic_order": "none"}, "notes_on_the_results": {"notes": ["The highest energy at which Ba 5p holds most of the states is −11.41 eV, with no empty range between that and the next filled states.", "The rest of the states lies in shells that aren't named, such as most elements' outer s, or in no orbital, as between the atoms. At the conduction-band bottom it is so large that the named shells are a poor description. Most metals' empty p shells aren't projected on, so their neighbours' counts and shares take in part of that weight."]}, "run_times": {"this_property": ["Our DFT code, r²SCAN single point with density of states, 2 runs (8 atoms, 147 k-points, 1,125-point k-mesh for the density of states): 15 to 17 s each on 16 vCPUs (AMD EPYC).", "Of these, the runs added for the analysis of the shells (methods run: r²SCAN) used 4.5 vCPU-minutes.", "Of these, the runs added for the analysis of the band edges (methods run: r²SCAN) used 4.0 vCPU-minutes.", "A calculation may also rest on runs that weren't added for it."]}}